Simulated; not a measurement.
{"formula": "NaNbO3", "space_group": "P4/mbm", "property": "elastic stiffness", "method": {"name": "r²SCAN, from the stresses under strains of about 1% with the atoms relaxed, at 0 K", "program": "dft", "known_error": "In our tests of r²SCAN on semiconductors and insulators without moments, the bulk modulus was typically 6% from the measured one (167 crystals), and the shear modulus 4%, mostly too high (57)."}, "notes": ["The constants are the independent ones, in Voigt's notation, with x along a and y in the plane of a and b.", "The first three moduli are a polycrystal's, as Hill's means of Reuss's and Voigt's bounds, and they give the sound speeds and the Debye temperature. The hydrostatic bulk modulus is a single crystal's, in the limit of zero pressure. The minimum conductivity is Cahill's estimate of what vibrations alone would carry in the same solid fully disordered, at high temperature, and isn't the crystal's.", "An elastically stable crystal can still have unstable vibrations.", "The remaining notes are on the crystal's structure and ground state.", "A real form can lie above another if it is made at high pressure or temperature. DFT can also misrank two forms, as r²SCAN puts rutile above anatase, and hcp Co above bcc.", "The gap in r²SCAN is typically 20 to 30% too narrow, by our tests."], "structure": {"cell": {"a": 5.478, "c": 3.961}, "sites": [["Na", "2c", 0, 0.5, 0.5], ["Nb", "2a", 0, 0, 0], ["O", "2b", 0, 0, 0.5], ["O", "4g", 0.1966, 0.6966, 0]], "relaxed_in": "r²SCAN", "starting_structure": "a measured one from the Crystallography Open Database"}, "values": {"bulk_modulus_GPa": 147, "shear_modulus_GPa": 112, "young_modulus_GPa": 269, "poisson_ratio": 0.2, "elastically_stable": true, "elastic_constants_GPa": {"C11": 237, "C12": 77.1, "C13": 70.9, "C33": 463, "C44": 89.5, "C66": 177}, "density_g_per_cm3": 4.58, "hydrostatic_bulk_modulus_GPa": 142, "bulk_modulus_bounds_GPa": [142, 153], "shear_modulus_bounds_GPa": [106, 119], "universal_anisotropy_index": 0.71, "bulk_over_shear_modulus": 1.31, "young_moduli_along_x_y_z_GPa": [207, 207, 431], "linear_compressibilities_along_x_y_z_per_TPa": [2.9, 2.9, 1.27], "longitudinal_sound_speed_km_per_s": 8.05, "transverse_sound_speed_km_per_s": 4.96, "mean_sound_speed_km_per_s": 5.47, "debye_temperature_K": 713, "minimum_lattice_thermal_conductivity_W_per_m_K": 1.9}, "measured": ["Measured on NaNbO3 (Pbcm): bulk modulus 157.5 GPa (298 K).", "Measured on NaNbO3 (orthorhombic, Pbcm): density 4.55 g/cm³."], "ground_state": {"method": "r²SCAN", "program": "dft", "energy_above_hull_meV_per_atom": 15, "magnetic_order": "none"}, "notes_on_the_results": {"notes": ["The remaining notes are on the crystal's structure and ground state.", "The crystal lies 15 meV per atom above another structure of this formula, a measured one (COD 9013407) in space group R3c."]}, "run_times": {"this_property": ["r²SCAN relaxation in a fixed cell for the elastic constants, 5 runs (10 atoms, 144 k-points): from 5 s (1 step) to 19 s (3 steps) on 4 vCPUs, summing to 50 s."]}}